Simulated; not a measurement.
{"property": "capture of carriers at a defect's level", "host": "germanium", "formula": "Ge", "space_group": "Fd-3m", "defect": "C on a site of Ge next to C on a site of Ge", "symbol": "C_Ge–C_Ge", "level": "(-2/-3)", "method": "Every value is calculated by DFT, and not measured, in our plane-wave PAW DFT code. Each is under its method's name: the screened hybrid HSE06; DD-r²SCAN, which is r²SCAN with a share of 1/ε∞ = 0.065 of unscreened exact exchange; the middle-range hybrid HISS; or plain r²SCAN, whose gap is too narrow. The cell has 216 sites, on the measured lattice (at 298 K, doi:10.1107/S0021889875010965), with a shifted 2×2×2 k-mesh and smooth cutoffs centred on 390 eV (HSE06, DD-r²SCAN, HISS and r²SCAN). The defect's runs and the band edges take large frozen cores for Ge. Each charge's start came from a search of many sites, shapes and spins in r²SCAN and HSE06, on an earlier build. HSE06 relaxed those starts. To find two states that a downhill path joins, one charge's structure is then given the other charge and relaxed. Each method relaxed both states at those spins, and followed each along the line through the minima, with closed shells kept unpolarised. Lower electronic states were searched for at both minima's structures, and not at the other points. The points take a looser SCF tolerance than the default, which moved a test's energy by under 0.2 meV. Where the carrier leaves its orbital on the defect, the difference of the two curves is extended as a straight line. Levels have Kumagai and Oba's correction (Phys. Rev. B 89, 195205), and count from that method's own band edges. Cross-sections follow Alkauskas, Yan and Van de Walle (Phys. Rev. B 90, 075202), on each method's anharmonic curves. All take HSE06's electron–phonon coupling with the bands within 26 meV of the edge, uncorrected for the cell's charge, and a point charge's Sommerfeld factor at HSE06's harmonic mean mass. That analysis is by our own code. There is no spin–orbit coupling, dispersion term, vibrational entropy or narrowing of the gap by vibrations.", "lab_check": {"result": "This kind missed most of the marks that were set before it was compared with measurements. Only its levels passed. The figures are HSE06's, mostly for Si, Ge and GaN, and no gate oxide or silicon nitride was checked.", "levels": "Passed in HSE06 and DD-r²SCAN, and missed in the other two. 55 of 57 were found, and missed by 0.13 eV on average (10% of the gap), and by up to 0.67. DD-r²SCAN's missed by 0.13, HISS's by 0.18 and r²SCAN's by 0.28. Differences within a host missed by 0.14 eV, which is 90% of their mean size, though those over 0.2 eV had the right sign in 93% of pairs. The only three in oxides (Ga₂O₃ and ZnO) were all about 0.4 eV too shallow (34 to 71% of their depth). HSE06's gaps of GaN and AlN are 8% too narrow, and the other hybrids' 5 to 16% too wide. Oxides' gaps may be further off.", "relaxation_energies": "Missed. 20 were too large by 0.17 eV on average (53% of the measured mean), as an offset and not a factor, and the other hybrids' were larger still. In GaN about 0.07 eV of that comes from how the measured ones are defined. Changes within a host were good to 28%, and those over 0.1 eV had the right sign in 96% of pairs. Ten phonon energies were 37% too low, largely as they leave out the ions beyond the cell.", "light": "Missed. All 16 energies were too low, by 0.45 eV on average (17%; DD-r²SCAN's missed by 12% and HISS's by 11%) and by up to 1.3 in ZnO, though changes over 0.2 eV within a host all had the right sign. Ten widths in GaN were within 11% on average, but their order was unreliable.", "cross_sections": "Missed badly. 30 of 44 got a value. The 16 that release under three times their relaxation energy were off by a median factor of 10, and by up to 10⁵. The other 14 were off by a median factor of about 6,000, and by up to 10¹⁰ or more, nearly all too low, as were all 7 at attractive centres.", "barriers": "Missed. The cross-sections' own had a value for only 11, which missed by 0.02 eV on average, or as much as their size. Of the 16 classical barriers on the curves, 8 were under 0.1 eV, and the rest were 0.12 to 2.3 eV. So a high barrier or a small cross-section here doesn't show that the real capture is slow."}, "known_error": "A random sample, of 69 levels of 25 defects, was repeated in HSE06 in a cell about twice as large, at one k-point. In gaps over 2 eV the levels moved by 0.3% of the gap on average, the relaxation energies by 1.5% of their mean and the barriers by 5% of theirs. In narrower gaps those were 1.3%, 7% and 27%, the last mostly in a few cases. Cross-sections typically moved under twofold, but at worst by over 10⁵ (in Ge). By the later, fuller set of those repeats, about one in nine distances between the minima, and one in seven Huang–Rhys factors, moved by 10% or more. Searching 26 crossings in all coordinates changed their barriers by about 20% of their mean, and lowered 5 by over 0.1 eV. In a small cell, VASP's HSE06 repeated 172 sums of the two relaxation energies to 0.3% of their mean in the wider gaps, and to 0.5% in the narrower. In one more it ended in another electronic state, and was 55% higher. A barrier that rests on an extended curve is rough. Searching 61 defects again, with three times the random moves, found a lower state at 7 of their 183 stable charges (4%).", "definitions": "Q is the mass-weighted distance along the straight line from the higher charge's minimum (x = 0) to the lower's (x = 1). A charge's relaxation energy is its energy at the other's structure above its own minimum. Its phonon energy is from the cell's curvature along Q about that minimum, and its Huang–Rhys factor counts the phonons in its relaxation. A barrier on the curves is the least classical energy at which the two states meet, with the carrier at its band's edge. Tunnelling or a crossing off the line can make a real activation energy far lower, and a repulsive centre's field adds to it. Marcus's is (released − λ)²/4λ, for the mean relaxation energy λ, where the two are within twofold. A capture is inverted if it releases more than the final charge's relaxation energy. Light's energies are vertical ones, between the level and that band's edge. They're given where they lie in the gap and both charges keep the carrier on the defect, and don't show that it glows. A width is at half height, for a Gaussian. It takes one vibration along the line for all those in the cell, and so is narrower than they would give wherever soft and stiff ones both take part. A cross-section is for direct capture by many phonons alone, into one final structure, and is the coefficient over √(3kT/m), with the density-of-states mass. It leaves out capture through excited or hydrogen-like states, other vibrations, Auger capture and light, so a real one can be far larger. The carrier is taken to be in its band, though many oxides trap holes by themselves. A host's atom between the sites, with an empty site beside it, has sometimes just swung aside by about 1 Å, with its bonds whole. A small v is a vacancy.", "notes_with_values_in_HSE06_unless_they_name_another_method": ["Some of these results are doubtful; see the notes after them."], "band_gap_eV": {"HSE06": 0.79, "DD-r²SCAN": 0.7, "HISS": 1.06, "r²SCAN": 0.45}, "level_above_valence_band_eV": {"HSE06": 0.67, "DD-r²SCAN": 0.56, "HISS": 0.78, "r²SCAN": 0.45}, "distance_between_the_minima_u½Å": {"HSE06": 2.0, "DD-r²SCAN": 1.87, "HISS": 2.0, "r²SCAN": 1.7}, "longest_move_of_an_atom_Å": {"HSE06": 0.1, "DD-r²SCAN": 0.09, "HISS": 0.1, "r²SCAN": 0.08}, "states": [{"charge": -2, "net_spin_μB": 0, "structure_in_HSE06": "One C lies 0.81 Å from a 4-fold site of Ge, with 1 C at 1.25 Å and 1 Ge at 1.92 Å. One C lies 0.73 Å from a 4-fold site of Ge, with 1 C at 1.25 Å and 2 Ge at 2.09 Å. A 4-fold site of Ge is empty, 2.94 Å from the C and 2.99 Å from the C. Those two atoms are 1.25 Å apart.", "relaxation_energy_eV": {"HSE06": 0.13, "DD-r²SCAN": 0.11, "HISS": 0.17, "r²SCAN": 0.07}, "phonon_energy_meV": {"HSE06": 17, "DD-r²SCAN": 16, "HISS": 19, "r²SCAN": 15}, "Huang_Rhys_factor": {"HSE06": 7.9, "DD-r²SCAN": 6.5, "HISS": 9.0, "r²SCAN": 4.9}}, {"charge": -3, "net_spin_μB": 1, "structure_in_HSE06": "One C lies 0.88 Å from a 4-fold site of Ge, with 1 C at 1.28 Å and 1 Ge at 1.87 Å. One C lies 0.68 Å from a 4-fold site of Ge, with 1 C at 1.28 Å and 2 Ge at 2.02 Å. A 4-fold site of Ge is empty, 2.96 Å from the C and 2.96 Å from the C. Those two atoms are 1.28 Å apart.", "relaxation_energy_eV": {"HSE06": 0.15, "DD-r²SCAN": 0.13, "HISS": 0.19, "r²SCAN": 0.1}, "phonon_energy_meV": {"HSE06": 18, "DD-r²SCAN": 18, "HISS": 20, "r²SCAN": 17}, "Huang_Rhys_factor": {"HSE06": 8.3, "DD-r²SCAN": 7.3, "HISS": 9.3, "r²SCAN": 5.8}}], "electron_capture": {"reaction": "C_Ge–C_Ge(-2) + e⁻ → C_Ge–C_Ge(-3)", "centre": "repulsive", "energy_released_eV": {"HSE06": 0.12, "DD-r²SCAN": 0.14, "HISS": 0.28, "r²SCAN": 0.0}, "barrier_on_the_curves_eV": {"HSE06": 0.0, "DD-r²SCAN": 0.0, "HISS": 0.01, "r²SCAN": 0.02}, "Marcus's_barrier_eV": {"HSE06": 0.0, "DD-r²SCAN": 0.0, "HISS": 0.02, "r²SCAN": 0.02}, "emitted_light_eV": {"HISS": 0.09}, "absorbed_light_that_frees_the_carrier_eV": {"HSE06": 0.26, "DD-r²SCAN": 0.25, "HISS": 0.45, "r²SCAN": 0.08}, "direct_multiphonon_cross_section_at_300_K_cm²": {"HSE06": 1.6e-16, "DD-r²SCAN": 1.9e-16, "HISS": 1.8e-16, "r²SCAN": 2e-17}, "its_range_among_the_hybrids_in_decades": 0.1, "in_HSE06": {"coupling_eV_per_u½Å": 0.014, "coupling_taken_at": "C_Ge–C_Ge(-3)", "Sommerfeld_factor_at_300_K": 0.033, "coefficient_at_300_K_cm³_per_s": 4e-09, "cross_section_cm²": {"150 K": 8.2e-17, "450 K": 1.9e-16}, "its_activation_energy_near_300_K_eV": 0.02}}, "hole_capture": {"reaction": "C_Ge–C_Ge(-3) + h⁺ → C_Ge–C_Ge(-2)", "centre": "attractive", "energy_released_eV": {"HSE06": 0.67, "DD-r²SCAN": 0.56, "HISS": 0.78, "r²SCAN": 0.45}, "barrier_on_the_curves_eV": {"HSE06": "not found, as the level stops moving", "DD-r²SCAN": "not found, as the level stops moving", "HISS": "not found, as too few points count", "r²SCAN": "not found, as the level stops moving"}, "Marcus's_barrier_eV": {"HSE06": 0.49, "DD-r²SCAN": 0.41, "HISS": 0.51, "r²SCAN": 0.37}, "emitted_light_eV": {"HSE06": 0.53, "DD-r²SCAN": 0.45, "HISS": 0.61, "r²SCAN": 0.37}, "its_width_at_0_K_eV": {"HSE06": 0.1, "DD-r²SCAN": 0.09, "HISS": 0.13, "r²SCAN": 0.07}, "absorbed_light_that_frees_the_carrier_eV": {"DD-r²SCAN": 0.69, "HISS": 0.97}, "no_cross_section": "The curves give none."}, "agreement_between_methods": {"the_level_lies": {"in the gap's upper half": "HSE06, DD-r²SCAN, HISS and r²SCAN"}, "the_electron's_capture_is": {"not inverted": "HSE06 and r²SCAN", "inverted": "DD-r²SCAN and HISS"}, "the_hole's_capture_is": {"inverted": "HSE06, DD-r²SCAN, HISS and r²SCAN"}, "range_of_λ_among_the_hybrids_as_percent_of_its_mean": 40}, "atoms_in_HSE06": {"orbital_that_takes_the_carrier": "By Löwdin's projections at x = 0.5 and one k-point, which can make like atoms differ, it has 42% on C1 (mostly p), 9% on Ge6 (mostly p) and 9% on Ge5 (mostly p), and 8% on the half of the atoms that is furthest from the defect.", "bonds_and_near_distances_that_change_most_Å_from_-2_to_-3": ["Ge6–C2 2.088 → 2.024", "Ge5–C2 2.088 → 2.024", "Ge1–C1 1.918 → 1.870", "C1–C2 1.254 → 1.280", "Ge7–Ge1 2.456 → 2.435", "Ge1–Ge8 2.456 → 2.435"], "columns": "atom | place at x = 0, in Å from the defect's middle | move to x = 1, in Å | moments at x = 0 and 1, in μB", "nearest_atoms": ["C1 | 0.80 0.00 0.80 | 0.03 -0.07 0.03 | 0.00 0.46", "C2 | 0.34 1.07 0.34 | 0.01 -0.06 0.01 | 0.00 0.01", "Ge1 | 1.81 -1.27 1.81 | 0.01 -0.03 0.01 | 0.00 0.05", "Ge2 | -0.04 -2.21 -2.26 | 0.01 0.00 0.01 | 0.00 0.00", "Ge3 | -2.26 -2.21 -0.04 | 0.01 0.00 0.01 | 0.00 0.00", "Ge4 | -2.27 0.04 -2.27 | 0.01 0.02 0.01 | 0.00 0.00", "Ge5 | -1.12 1.87 1.60 | 0.04 -0.03 -0.09 | 0.00 0.07", "Ge6 | 1.60 1.87 -1.12 | -0.09 -0.03 0.04 | 0.00 0.07", "Ge7 | 0.21 -2.60 3.11 | 0.04 -0.01 0.02 | 0.00 0.03", "Ge8 | 3.11 -2.60 0.21 | 0.02 -0.01 0.03 | 0.00 0.03"]}, "curves_in_HSE06": {"columns": "x | Q in u½Å | the cell's energy in eV above its own minimum, of C_Ge–C_Ge(-2) | of C_Ge–C_Ge(-3). Brackets mark a point that the curve leaves out, as one charge's electrons are changing their state there or before it, and a dash one that wasn't obtained.", "points": ["-4.48 | -8.95 | 2.594 | –", "-3.27 | -6.52 | 1.395 | –", "-2.12 | -4.24 | 0.596 | (1.129)", "-1.02 | -2.04 | 0.139 | 0.587", "0.00 | 0.00 | 0.000 | 0.152", "0.25 | 0.50 | 0.008 | 0.086", "0.50 | 1.00 | 0.034 | 0.039", "0.75 | 1.50 | 0.075 | 0.010", "1.00 | 2.00 | 0.133 | 0.000", "1.95 | 3.89 | 0.481 | 0.147", "2.90 | 5.79 | 1.044 | 0.611", "3.85 | 7.68 | (1.855) | 1.409", "4.83 | 9.64 | – | 2.606"]}, "host_crystal": {"primitive_cell_Å": ["0.0000 2.8289 -2.8289", "-2.8285 -2.8288 0.0000", "0.0000 2.8289 2.8289"], "supercell_matrix": [[3, 6, 3], [3, 0, 3], [3, 0, -3]], "nearest_image_Å": 17, "means_over_directions_in_HSE06": {"optical_permittivity": 15.36, "static_permittivity": 15.4}, "masses_of_one_band_and_valley_in_HSE06": {"electron": {"density_of_states": 0.21, "harmonic_mean": 0.12}, "hole": {"density_of_states": 0.39, "harmonic_mean": 0.077}}}, "notes_on_the_results": {"notes_with_values_in_HSE06_unless_they_name_another_method": ["This C_Ge–C_Ge(-2) lies 0.14 eV above the lowest that was found at that charge, and so is metastable. The level between the two charges' lowest states is at 0.81 eV from the valence band's edge.", "At the other charge's structure C_Ge–C_Ge(-2) has a lower electronic state than the one whose values are given: by 0.09 eV in DD-r²SCAN (net spin 0 μB), 0.12 eV in HISS (net spin 0 μB) and 0.09 eV in r²SCAN (net spin 0 μB).", "In the search for starts this pair at -2 and -3 lay above its separated parts at every Fermi level, so there it isn't bound, and would last only while they can't move.", "In HSE06, DD-r²SCAN and r²SCAN the level stops moving along the line before it reaches the valence band. An excited state, which an extended curve may follow, or other motions could still take it there, so this doesn't show that holes are captured slowly."]}, "run_times": ["HSE06 relaxation and search for lower electronic states in our DFT code, 4 runs (216 atoms): 40 to 67 s each on one H100.", "HSE06 in our DFT code: both charges' relaxations, the points of both curves, and the searches for lower electronic states (216 atoms): 432 s on one H100.", "HSE06 relaxation of the perfect supercell, and band edges in the primitive cell, in our DFT code (216 atoms): 19 s on one H200.", "HSE06 electron–phonon couplings with the band edges in our DFT code (216 atoms): 326 s on one H100.", "DD-r²SCAN in our DFT code: both charges' relaxations, the points of both curves, and the searches for lower electronic states (216 atoms): 583 s on one H100.", "DD-r²SCAN relaxation of the perfect supercell, and band edges in the primitive cell, in our DFT code (216 atoms): 21 s on one H200.", "HISS in our DFT code: both charges' relaxations, the points of both curves, and the searches for lower electronic states (216 atoms): 488 s on one H100.", "HISS relaxation of the perfect supercell, and band edges in the primitive cell, in our DFT code (216 atoms): 32 s on one H200.", "r²SCAN in our DFT code: both charges' relaxations, the points of both curves, and the searches for lower electronic states (216 atoms): 4,314 s on 32 vCPUs (AMD EPYC 9755).", "r²SCAN relaxation of the perfect supercell, and band edges in the primitive cell, in our DFT code (216 atoms): 46 s on 32 vCPUs (AMD EPYC)."]}